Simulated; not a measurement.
{"reaction": "ZnCl2(CO) → ZnCl2 + CO", "what": "Loss of CO from carbonyldichlorozinc as a neutral molecule, in the gas", "ligands": {"CO": "carbonyl"}, "about": "Each species is calculated as one uncharged molecule in vacuum, in its lowest form found, whatever its form in a real solid, liquid or vapour. Molecules are chosen to fill series, and some have never been made.", "series": ["Loss of CO from MCl2(CO) as a neutral molecule, in the gas", "Loss of L from ZnCl2L as a neutral molecule, in the gas", "Loss of CO from Zn(CO)Z2 as a neutral molecule, in the gas"], "method": {"program": "The DFT code, in Gaussian basis sets, with all electrons and scalar relativity (X2C).", "structures": "Shapes, conformers and spins were searched with the learned potential OrbMol-v2. The lowest few of each spin were then relaxed in PBE0-D3(BJ), which also gave the harmonic vibrations. That used x2c-TZVPPall on C and H, and the energies' basis on other atoms.", "energies": "Single points on those structures, each with a search for lower electronic states, in x2c-TZVPPall (quadruple zeta from K on) with added diffuse functions, and with no counterpoise correction. Open shells are unrestricted, and so is a singlet where that lowers it. Each species has the spin that is lowest in ωB97M-V, which is the main method. ωB97M(2) is a double hybrid.", "CCSD(T)": "On restricted Hartree–Fock orbitals, in x2c-TZVPPall, plus MP2's change on going to x2c-QZVPPall with added diffuse functions. Hf to Hg instead have cc-pwCVTZ-PP and cc-pwCVQZ-PP, with core potentials. The valence is correlated, with any shells just under it, and the rest is frozen. It isn't extrapolated to a complete basis.", "thermal_terms": "An ideal gas at 1 bar, of rigid rotors with PBE0-D3(BJ)'s unscaled harmonic vibrations. The entropy of modes under about 100 cm⁻¹ is damped by Grimme's formula. Only one conformer counts, so entropies and free energies of floppy molecules are rough. All the methods share these terms, and the spin–orbit shift.", "charges_and_bond_orders": "Intrinsic charges and spin populations come from the DFT code's own form of intrinsic atomic orbitals, and bond orders are Wiberg–Mayer indices in similar orbitals.", "spin_orbit_coupling": "Only degenerate radicals' first-order lowering is counted, from their PBE0 orbitals, or for a free atom from the DFT code's built-in PBE atom."}, "check_against_measurements": "This reaction counts as unchecked, as the check had too few cases like it. On 25 measured binding enthalpies of neutral ligands (mostly CO on transition metals, and amines and ethers on group 13), ωB97M-V is off by a mean of 13 kJ/mol (12%), and misses the marks that were set beforehand.", "check_of_the_search": "Of 139 random reactions that were searched again, with 2.5 times the effort and other random starts, 0 of 263 species and 2 of 32 saddles came out over 4 kJ/mol lower. The largest fall in a barrier was 41 kJ/mol (13%). The reaction enthalpies moved by a mean of 0.1 kJ/mol (0.04%). That leaves out 1 whose repeat hadn't ended.", "products_less_reactants": {"enthalpy_at_298_K_kJ_per_mol": {"ωB97M-V": 13.6, "PBE0-D3(BJ)": 16.9, "r²SCAN-D4": 17.9, "ωB97M(2)": 15.3, "CCSD(T)": 17.5}, "agreement": "The 5 values agree on its sign. They span 4 kJ/mol, or 32% of ωB97M-V's.", "its_parts_kJ_per_mol": {"ωB97M-V electronic energy": 16.6, "spin–orbit shift": 0.0, "PBE0-D3(BJ) zero-point energy": -2.9, "heating to 298 K": -0.1}, "PBE0-D3(BJ)_entropy_at_298_K_J_per_mol_K": 99, "ωB97M-V_Gibbs_energy_at_1_bar_kJ_per_mol": {"298 K": -16, "500 K": -38, "700 K": -59}, "D3(BJ)_dispersion's_part_of_PBE0's_value_kJ_per_mol": 5.5}, "the_broken_bond_in_PBE0-D3(BJ)": {"ligand": "CO", "distances_Å": {"Zn–C": 2.486}, "bond_order": 0.09, "relaxed_force_constant_N_per_m": 11, "ligand's_intrinsic_charge_e": 0.02, "ligand's_Bader_charge_e": 0.05, "electronic_energy_to_part_the_unrelaxed_fragments_kJ_per_mol": 27, "their_relaxation_afterwards_kJ_per_mol": {"the rest": -7, "the ligand": 0}}, "ceilings_on_the_rate": {"method": "A rough ceiling, as no path was searched: the equilibrium constant, times the rate at which the two products would rejoin if every collision of hard spheres 5 Å across did so, and at most kT/h. A barrier to rejoining, a change of spin or the need to line up makes the real rate lower, perhaps by powers of ten. It's the forward rate alone, in the high-pressure limit, so a small molecule at a reactor's pressure can be far slower, and a surface far faster. The rates aren't checked against measurements, and an error of 10 kJ/mol changes one 8-fold at 300 °C. The methods share their entropies, whose error can be tenfold too, and isn't in the spread.", "200 °C": "In every method it's at the cap that kT/h sets, 10^13.0 per s, so the energies don't limit it.", "300 °C": "In every method it's at the cap that kT/h sets, 10^13.1 per s, so the energies don't limit it.", "400 °C": "In every method it's at the cap that kT/h sets, 10^13.1 per s, so the energies don't limit it."}, "species": [{"species": "ZnCl2(CO)", "name": "carbonyldichlorozinc", "formula": "CCl2OZn", "spin": "singlet", "starts_relaxed": {"by the learned potential": 32, "by DFT, until clearly higher": 4}, "in_PBE0-D3(BJ)": {"bonds_to_the_centre": [{"ligand": "Cl", "count": 2, "distances_Å": {"Zn–Cl": 2.092}, "bond_order": 0.47, "relaxed_force_constant_N_per_m": 231, "ligand's_intrinsic_charge_e": -0.69}, {"ligand": "CO", "count": 1, "distances_Å": {"Zn–C": 2.486}, "bond_order": 0.09, "relaxed_force_constant_N_per_m": 11, "ligand's_intrinsic_charge_e": 0.02}], "angles_degrees": {"C–Zn–Cl": [98], "Cl–Zn–Cl": [164]}, "centre's_charge_e": {"intrinsic": 1.35, "Bader": 1.12}, "dipole_moment_D": 2.43, "highest_filled_level_eV": -8.83, "orbital_gap_eV": 6.59, "zero_point_energy_kJ_per_mol": 22.8, "entropy_at_298_K_J_per_mol_K": 373, "strongest_harmonic_infrared_bands_[cm⁻¹,km/mol]": [[115, 1], [146, 1], [352, 3], [490, 76], [2282, 83]], "atoms_Å": "Zn 0.000 0.000 0.000; Cl -0.293 1.000 -1.813; Cl 0.834 -0.752 1.765; C -2.247 -1.046 0.198; O -3.254 -1.524 0.285"}}, {"species": "ZnCl2", "name": "zinc dichloride", "formula": "Cl2Zn", "spin": "singlet", "starts_relaxed": {"by the learned potential": 8, "by DFT, until clearly higher": 3}, "in_PBE0-D3(BJ)": {"bonds_to_the_centre": [{"ligand": "Cl", "count": 2, "distances_Å": {"Zn–Cl": 2.066}, "bond_order": 0.51, "relaxed_force_constant_N_per_m": 273, "ligand's_intrinsic_charge_e": -0.67}], "angles_degrees": {"Cl–Zn–Cl": [180]}, "centre's_charge_e": {"intrinsic": 1.34, "Bader": 1.11}, "dipole_moment_D": 0.0, "highest_filled_level_eV": -9.17, "orbital_gap_eV": 7.49, "zero_point_energy_kJ_per_mol": 6.6, "entropy_at_298_K_J_per_mol_K": 274, "strongest_harmonic_infrared_bands_[cm⁻¹,km/mol]": [[109, 24], [519, 76]], "atoms_Å": "Zn 0.000 0.000 0.000; Cl 1.932 -0.176 0.710; Cl -1.933 0.175 -0.709"}}, {"species": "CO", "name": "carbon monoxide", "formula": "CO", "smiles": "[C-]#[O+]", "spin": "singlet"}], "run_times": ["search over shapes, conformers and spins, with the learned potential OrbMol-v2, 3 runs (2 to 5 atoms): 10 to 37 s each on 4 vCPUs (AMD EPYC, Intel Xeon).", "PBE0-D3(BJ) relaxations and vibrations, in the DFT code, 3 runs (2 to 5 atoms): 6 to 143 s each on 4 vCPUs (AMD EPYC).", "single points in four functionals, with PBE0's charges and bond orders, in the DFT code, 3 runs (2 to 5 atoms): 9 to 37 s each on 4 vCPUs (AMD EPYC).", "CCSD(T) in a triple-zeta basis, and MP2 in a quadruple-zeta one, in the DFT code (5 atoms): 36 s on 8 vCPUs (AMD EPYC).", "CCSD(T) in a triple-zeta basis, and MP2 in a quadruple-zeta one, in the DFT code, 2 runs (2 to 3 atoms): 3 to 9 s each on 4 vCPUs (AMD EPYC).", "PBE0-D3(BJ) single points of the two unrelaxed fragments, in the DFT code (3 atoms): 4 s on 4 vCPUs (AMD EPYC)."]}